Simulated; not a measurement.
{"formula": "C18H30N12NiO8S6", "space_group": "P-1", "property": "Bader charges", "method": {"name": "r²SCAN+rVV10, with Bader's analysis of the density", "program": "our DFT code", "known_error": "In our tests on over 100 crystals, our DFT code's and VASP's mean charges of an element differed by 0.01 e in the median, and by about 0.3 e at most, in perchlorates, where our DFT code's match a calculation with all the electrons."}, "notes": ["Sites are numbered by element in the order of the structure's list, and are given only where an element's atoms differ by 0.05 e or more.", "A Bader charge is not an oxidation state: in a salt it's usually smaller, and in an alloy it also counts how the atoms share the space.", "Our own script averages the atoms' charges, and gives any maximum of the density on a bond between two like atoms of a non-metal or metalloid to those atoms."], "caution": "The crystal's structure or ground state is in some doubt; see the notes after the results.", "values": {"mean_charges_e": {"Ni": 0.73, "C": 0.26, "O": -1.37, "N": -1.0, "H": 0.37, "S": 1.05}, "charges_of_unlike_sites_e": {"C1": -0.02, "C2": -0.01, "C3": -0.03, "C4": -0.2, "C5": -0.02, "C6": 0.02, "C7": 1.05, "C8": 0.67, "C9": 0.89, "O1": -1.41, "O2": -1.41, "O3": -1.24, "O4": -1.41, "N1": -0.75, "N2": -0.96, "N3": -0.77, "N4": -1.29, "N5": -1.34, "N6": -0.87, "H1": 0.1, "H2": 0.5, "H3": 0.47, "H4": 0.06, "H5": 0.07, "H6": 0.63, "H7": 0.09, "H8": 0.55, "H9": 0.61, "H10": 0.08, "H11": 0.45, "H12": 0.48, "H13": 0.51, "H14": 0.51, "H15": 0.47, "S1": 3.37, "S2": -0.08, "S3": -0.13}, "mean_basin_volumes_Å3": {"Ni": 13.5, "C": 9.8, "O": 16.9, "N": 13.9, "H": 3.8, "S": 21.6}}, "structure": {"cell": {"a": 7.185, "b": 9.851, "c": 11.087, "alpha": 86.13, "beta": 77.76, "gamma": 75.56}, "sites": [["Ni", "1a", 0, 0, 0], ["C", "2i", 0.0068, 0.1776, 0.4604], ["C", "2i", 0.018, 0.7467, 0.6474], ["C", "2i", 0.0813, 0.7604, 0.4259], ["C", "2i", 0.1284, 0.6086, 0.6422], ["C", "2i", 0.1904, 0.6228, 0.4202], ["C", "2i", 0.2155, 0.5433, 0.5279], ["C", "2i", 0.3193, 0.8357, 0.1147], ["C", "2i", 0.3262, 0.3978, 0.5191], ["C", "2i", 0.4361, 0.8669, 0.6917], ["O", "2i", 0.0151, 0.6142, 0.88], ["O", "2i", 0.0969, 0.387, 0.7821], ["O", "2i", 0.3314, 0.4643, 0.0626], ["O", "2i", 0.3555, 0.5002, 0.7982], ["N", "2i", 0.045, 0.8074, 0.0437], ["N", "2i", 0.2199, 0.749, 0.0876], ["N", "2i", 0.3914, 0.3396, 0.4132], ["N", "2i", 0.4485, 0.7959, 0.797], ["N", "2i", 0.4771, 0.7864, 0.162], ["N", "2i", 0.4891, 0.2034, 0.4148], ["H", "2i", 0.0503, 0.2058, 0.264], ["H", "2i", 0.0462, 0.7447, 0.9721], ["H", "2i", 0.0684, 0.207, 0.8867], ["H", "2i", 0.0602, 0.8193, 0.3417], ["H", "2i", 0.0976, 0.0715, 0.4556], ["H", "2i", 0.2099, 0.4317, 0.0818], ["H", "2i", 0.2561, 0.5726, 0.3322], ["H", "2i", 0.261, 0.6396, 0.0937], ["H", "2i", 0.3588, 0.4751, 0.9731], ["H", "2i", 0.3508, 0.3391, 0.6035], ["H", "2i", 0.4037, 0.8509, 0.8756], ["H", "2i", 0.4565, 0.145, 0.8085], ["H", "2i", 0.5219, 0.6825, 0.1843], ["H", "2i", 0.4901, 0.3085, 0.201], ["H", "2i", 0.5138, 0.8536, 0.5041], ["S", "2i", 0.1508, 0.5195, 0.785], ["S", "2i", 0.2417, 0.0119, 0.0827], ["S", "2i", 0.3248, 0.0401, 0.6851]], "relaxed_in": "r²SCAN+rVV10", "starting_structure": "a measured one from the Crystallography Open Database"}, "ground_state": {"method": "r²SCAN+rVV10", "program": "our DFT code", "energy_above_hull_meV_per_atom": 197, "magnetic_order": "none"}, "notes_on_the_results": {"notes": ["The remaining notes are on the crystal's structure and ground state.", "In our tests on crystals of molecules, so narrow a gap in r²SCAN+rVV10 was typically 40 to 50% narrower than HSE06's."]}, "run_times": {"this_property": ["Our DFT code, r²SCAN+rVV10 single point with Bader charges (75 atoms, 60 k-points): 99 s on 16 vCPUs (Intel Xeon)."]}}